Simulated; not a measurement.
{"formula": "Y2IrPt3Si4", "space_group": "P-4m2", "property": "Bader charges", "method": {"name": "r²SCAN, with Bader's analysis of the density", "program": "our DFT code", "known_error": "In our tests on over 100 crystals, our DFT code's and VASP's mean charges of an element differed by 0.01 e in the median, and by about 0.3 e at most, in perchlorates, where our DFT code's match a calculation with all the electrons."}, "notes": ["Sites are numbered by element in the order of the structure's list, and are given only where an element's atoms differ by 0.05 e or more.", "A Bader charge is not an oxidation state: in a salt it's usually smaller, and in an alloy it also counts how the atoms share the space.", "Our own script averages the atoms' charges, and gives any maximum of the density on a bond between two like atoms of a non-metal or metalloid to those atoms.", "Electrons between the atoms, as in an electride, count as an atom's unless the density has a maximum there.", "The values leave out spin–orbit coupling."], "structure": {"cell": {"a": 4.085, "c": 10.099}, "sites": [["Y", "2g", 0, 0.5, 0.2511], ["Ir", "1a", 0, 0, 0], ["Pt", "1b", 0.5, 0.5, 0], ["Pt", "2g", 0, 0.5, 0.6279], ["Si", "1c", 0.5, 0.5, 0.5], ["Si", "1d", 0, 0, 0.5], ["Si", "2g", 0, 0.5, 0.8648]], "relaxed_in": "r²SCAN", "starting_structure": "a calculated one from the Alexandria database"}, "values": {"mean_charges_e": {"Y": 1.8, "Ir": -1.38, "Pt": -2.07, "Si": 0.99}, "charges_of_unlike_sites_e": {"Pt1": -1.36, "Pt2": -2.42, "Si1": 1.13, "Si2": 1.12, "Si3": 0.87}, "mean_basin_volumes_Å3": {"Y": 14.6, "Ir": 21.8, "Pt": 24.2, "Si": 11.3}}, "ground_state": {"method": "r²SCAN", "program": "our DFT code", "energy_above_hull_meV_per_atom": 10, "magnetic_order": "none"}, "run_times": {"this_property": ["Our DFT code, r²SCAN single point with Bader charges (10 atoms, 576 k-points): 47 s on 4 vCPUs (AMD EPYC)."]}}